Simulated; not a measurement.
{"formula": "Ba2OTe", "space_group": "Cmcm", "property": "Bader charges", "method": {"name": "r²SCAN+rVV10, with Bader's analysis of the density", "program": "our DFT code", "known_error": "In our tests on over 100 crystals, our DFT code's and VASP's mean charges of an element differed by 0.01 e in the median, and by about 0.3 e at most, in perchlorates, where our DFT code's match a calculation with all the electrons."}, "notes": ["Sites are numbered by element in the order of the structure's list, and are given only where an element's atoms differ by 0.05 e or more.", "A Bader charge is not an oxidation state: in a salt it's usually smaller, and in an alloy it also counts how the atoms share the space.", "Our own script averages the atoms' charges, and gives any maximum of the density on a bond between two like atoms of a non-metal or metalloid to those atoms.", "The values leave out spin–orbit coupling.", "The remaining notes are on the crystal's structure and ground state.", "The gap in r²SCAN+rVV10 is typically 20 to 30% too narrow, by our tests."], "caution": "The crystal's structure or ground state is in some doubt; see the notes after the results.", "structure": {"cell": {"a": 4.503, "b": 15.529, "c": 7.578}, "sites": [["Ba", "4a", 0, 0, 0], ["Ba", "4c", 0, 0.3102, 0.25], ["O", "4c", 0, 0.8896, 0.25], ["Te", "4c", 0, 0.6281, 0.25]], "relaxed_in": "r²SCAN+rVV10", "starting_structure": "a calculated one from the Open Quantum Materials Database"}, "values": {"mean_charges_e": {"Ba": 1.44, "O": -1.47, "Te": -1.41}, "charges_of_unlike_sites_e": {"Ba1": 1.41, "Ba2": 1.47}, "mean_basin_volumes_Å3": {"Ba": 29.0, "O": 20.1, "Te": 54.5}}, "ground_state": {"method": "r²SCAN+rVV10", "program": "our DFT code", "energy_above_hull_meV_per_atom": 92, "magnetic_order": "none"}, "notes_on_the_results": {"notes": ["The remaining notes are on the crystal's structure and ground state.", "The crystal's relaxation began in space group Cmc2_1 with 8 atoms in the primitive cell, and ended within 0.03 Å of the higher symmetry of space group Cmcm.", "The crystal lies 92 meV per atom above another structure of this formula, a measured one (COD 1562112) in space group P4/nmm."]}, "run_times": {"this_property": ["Our DFT code, r²SCAN+rVV10 single point with Bader charges (8 atoms, 160 k-points): 28 s on 4 vCPUs (AMD EPYC)."]}}